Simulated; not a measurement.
{"formula": "Pb2TcBr8", "space_group": "C2/m", "property": "magnetic ground state among collinear orders", "method": {"name": "r²SCAN+rVV10", "program": "dft", "known_error": "On insulators without a U in our tests, it told rightly whether a magnet has a net moment or is an antiferromagnet in 124 of 135, missed measured ordered moments by 0.4 μB on average, and gave an order to 9 of 22 that really have none. Its competing phases and elements may have used any of our builds. Put on one zero, their energies agreed within 0.13 meV per atom in nine of ten, but about one magnetic run in fifty ended in another state."}, "notes": ["The moments are spins alone, and a site's is that within a sphere whose radius is about 0.4 of its atom's shortest bond. That holds only a third to three quarters of a 4d or 5d ion's spin.", "A label such as Br3 counts that element's sites, in the structure's order.", "The values with spin–orbit coupling rest on a further run, with no atom moved and the spins started along c. All the others leave it out.", "Without a U, the gap in r²SCAN+rVV10 of a compound with moments on an open d shell can be several times too narrow."], "caution": "Some of these results are doubtful; see the notes after them.", "values": {"magnetic_order": "antiferromagnetic", "kind_of_order_is_decided_in_this_method": true, "net_moment_μB_per_formula_unit": 0.0, "site_moments_μB": {"Tc": [2.13, -2.13], "Br3": [0.03, -0.03]}, "with_spin_orbit": {"sizes_of_spin_moments_μB": {"Tc": 2.12}}, "without_it_on_the_same_k_points": {"sizes_of_spin_moments_μB": {"Tc": 2.13}}, "list_of_orders": [{"order": "the ground state's order (spins opposed in all of the Tc–Tc pairs at 7.22 Å and all at 7.57 Å)", "energy_meV_per_magnetic_atom": -17.7}, {"order": "spins opposed in none of the Tc–Tc pairs at 7.22 Å and all at 7.57 Å", "energy_meV_per_magnetic_atom": -16.8}, {"order": "spins opposed in all of the Tc–Tc pairs at 7.22 Å and none at 7.57 Å", "energy_meV_per_magnetic_atom": -2.0}, {"order": "spins opposed in half of the Tc–Tc pairs at 7.22 Å and none at 7.57 Å", "energy_meV_per_magnetic_atom": -1.6}, {"order": "parallel spins", "energy_meV_per_magnetic_atom": 0}]}, "structure": {"cell": {"a": 11.995, "b": 8.057, "c": 7.568, "beta": 88.96}, "sites": [["Pb", "4h", 0, -0.248, 0.5], ["Tc", "2a", 0, 0, 0], ["Br", "4i", 0.1392, 0, 0.745], ["Br", "4i", 0.3491, 0, 0.3874], ["Br", "8j", 0.1149, 0.2237, 0.1424]], "relaxed_in": "r²SCAN+rVV10", "starting_structure": "a calculated one from the Alexandria database"}, "ground_state": {"method": "r²SCAN+rVV10", "program": "dft", "energy_above_hull_meV_per_atom": 31}, "notes_on_the_results": {"notes": ["By their coarse meshes of k-points, the list's energies can be several meV off.", "Spins are opposed in all of the Tc–Tc pairs at 7.22 Å and in all at 7.57 Å. With its spins parallel, the net moment is 3.00 μB per formula unit, which counts the spin outside the spheres too.", "This is the lowest state found from 21 collinear starts. The list's distances and energies, per Tc, are from rougher runs with fewer k-points, on one structure close to the final one. With the two compared states relaxed and with the full k-points, this state lies 17.4 meV per Tc below parallel spins.", "Parallel spins gain 191 meV per Tc by a distortion that changes the crystal's symmetry, to which an opposed order led, and the comparison allows for that."]}}